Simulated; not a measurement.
{"formula": "CaRhO3", "space_group": "Cmcm", "property": "orbital make-up of the electronic states", "method": {"name": "r²SCAN, with Löwdin's projections of the states", "program": "our DFT code", "known_error": "In our tests on 61 crystals, our DFT code and VASP agreed within 0.05 eV on a centre and 1 point on a share nine times in ten, but another choice of orbitals often changes a share by 10 to 60% of itself, and typically moves a centre by 0.1 eV, or by 0.3 for an early metal's d and 0.7 for a metal's p."}, "notes": ["Our DFT code projects the states on free atoms' orbitals, made orthogonal by Löwdin's method, and our own script averages over energy, so counts and shares are approximate.", "A shell's centre is the mean energy of the middle 80% of its filled states, over all its element's atoms, and its marks are the means around their 10% and 90% points. Its count includes its share of the bonds, so a formally empty shell has one too.", "What a shell has below the lowest energy that is counted, as in the 2s bands of N, O and F, is left out, so its count can be short.", "Energies are from the Fermi level, and states are counted down to −12 eV. A shell may have gaps between its marks, so its centre is a mean and needn't be a level. Weight in a distant band can pull a mark far out, and the centre too.", "Densities of states are of both spins, and are converged to about 5%, except beside narrow peaks and in dips. Those at the Fermi level are averaged over about 0.1 eV, so beside a steep edge they take in its tail.", "The rest of the states lies in shells that aren't named, such as most elements' outer s, or in no orbital, as between the atoms. Most metals' empty p shells aren't projected on, so their neighbours' counts and shares take in part of that weight.", "The empty d shell of Ca is projected on for the shares, and not for the counts.", "The d shell of Ca is wide enough to take in part of the neighbours' states, so its weight at the Fermi level can be too high.", "The remaining notes are on the crystal's structure and ground state.", "Without a U, r²SCAN can turn an insulating oxide or halide with moments into a metal.", "r²SCAN can give a metal moments that are too large, or that the real one lacks, and can choose the wrong order."], "caution": "The crystal's structure or ground state is in some doubt; see the notes after the results.", "structure": {"cell": {"a": 3.107, "b": 9.797, "c": 7.284}, "sites": [["Ca", "4c", 0, 0.2502, 0.25], ["Rh", "4a", 0, 0, 0], ["O", "4c", 0, 0.9245, 0.25], ["O", "8f", 0, 0.3731, 0.552]], "relaxed_in": "r²SCAN", "starting_structure": "a calculated one from the Materials Project"}, "values": {"filled_shells": {"Rh 4d": {"electrons_per_atom": 7.0, "centre_eV": -3.47, "lower_mark_eV": -6.4, "upper_mark_eV": -0.6}, "O 2p": {"electrons_per_atom": 5.0, "centre_eV": -3.71, "lower_mark_eV": -6.2, "upper_mark_eV": -1.2}}, "states_at_the_fermi_level_per_eV_per_atom": 0.3, "mean_states_per_eV_per_atom_in_ranges_from_the_fermi_level": {"−1.5 to 0 eV": 0.6, "−0.3 to 0 eV": 0.18, "0 to 0.3 eV": 0.34, "0 to 1.5 eV": 0.13}, "shares_at_the_fermi_level_percent": {"Rh 4d": 52, "O 2p": 44, "Ca 3d": 1, "the rest": 3}, "states_at_the_fermi_level_per_eV_per_atom_of_its_element": {"Ca 3d": 0.017, "Rh 4d": 0.77, "O 2p": 0.22}}, "ground_state": {"method": "r²SCAN", "program": "our DFT code", "energy_above_hull_meV_per_atom": 0, "magnetic_order": "ferromagnetic", "kind_of_order_is_decided_in_this_method": false}, "notes_on_the_results": {"notes": ["Within 1.5 eV of the Fermi level the density of states, per eV and atom and averaged over about 0.1 eV, is highest (1.02) at −0.70 eV. It stays above half of that from −1.48 to −0.43 eV. Within 1.5 eV of the Fermi level it is lowest (0.000) at +1.25 eV.", "The remaining notes are on the crystal's structure and ground state.", "The magnetic order is undecided, since the lowest states are too close to rank with confidence.", "The ground state leaves out spin–orbit coupling, which is strong on Rh, and can change or remove the moments, and with them the order and any gap."]}, "run_times": {"this_property": ["Our DFT code, r²SCAN single point with density of states, 2 runs (10 atoms, 720 k-points, 4,356-point k-mesh for the density of states, spin-polarised): 43 to 88 s each on 16 vCPUs (AMD EPYC).", "Of these, the runs added for the analysis of the shells used 11 vCPU-minutes.", "Of these, the runs added for the analysis of the Fermi level used 23 vCPU-minutes."]}}